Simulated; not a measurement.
{"formula": "CaMgIn2", "space_group": "P4/mmm", "property": "relaxed structure and formation energy", "method": {"name": "r²SCAN", "program": "dft", "known_error": "On alloys and other crystals with few anions or none in our tests, it missed measured formation enthalpies by 0.05 eV per atom and volumes by 1.5% on average. Its competing phases and elements may have used any of our builds. Put on one zero, their energies agreed within 0.13 meV per atom in nine of ten, but about one magnetic run in fifty ended in another state."}, "notes": ["A learned potential took the relaxation's first steps, and DFT finished it. No distortion of lower symmetry was looked for, except any that an order of spins or orbitals brings, so the crystal may be unstable against one.", "The hull is built from a list of measured and predicted phases of these elements, in the same method. Most of those were relaxed by a learned potential and then loosely by DFT, which in a few left the potential's cell as it was.", "The states at the Fermi level are averaged over about 0.1 eV.", "The formation energy is relative to fcc Ca, hcp Mg and tetragonal In."], "structure": {"cell": {"a": 3.659, "c": 7.518}, "sites": [["Ca", "1a", 0, 0, 0], ["Mg", "1b", 0, 0, 0.5], ["In", "2h", 0.5, 0.5, 0.2823]], "relaxed_in": "r²SCAN", "before_relaxation": {"source": "a calculated one from the Alexandria database", "space_group": "P4/mmm", "cell": {"a": 3.687, "c": 7.565}, "sites": [["Ca", "1a", 0, 0, 0], ["Mg", "1b", 0, 0, 0.5], ["In", "2h", 0.5, 0.5, 0.2809]]}}, "values": {"formation_energy_eV_per_atom": -0.385, "energy_above_hull_meV_per_atom": 60, "cohesive_energy_eV_per_atom": 2.53, "band_gap_eV": 0.0, "states_at_fermi_level_per_eV_per_atom": 0.31, "unenhanced_sommerfeld_coefficient_mJ_per_K2_per_mol_of_atoms": 0.73, "density_g_per_cm3": 4.85, "volume_Å3_per_atom": 25.16, "magnetic_order": "none", "dimensions_of_bonding": 3, "is_polar": false, "nearest_neighbours_Å": {"Mg–In": 3.06, "Ca–In": 3.35}, "neighbours": {"Ca": "8 In at 3.35 Å, 4 Ca at 3.66 Å and 2 Mg at 3.76 Å", "Mg": "8 In at 3.06 Å, 4 Mg at 3.66 Å and 2 Ca at 3.76 Å", "In": "4 Mg at 3.06 Å, 5 In (1 at 3.27 and 4 at 3.66 Å) and 4 Ca at 3.35 Å"}, "lowest_mixture_of_other_formulas": [{"formula": "CaIn2", "space_group": "P6_3/mmc", "share_of_atoms": 0.75, "formation_energy_eV_per_atom": -0.594, "structure_is_from": "the Materials Project"}, {"formula": "Mg", "share_of_atoms": 0.25}], "energy_above_that_mixture_meV_per_atom": 60}, "notes_on_the_results": {"notes": ["Another structure of this formula, one built by analogy with a form of CaMgTl₂, in space group Fm-3m, lies 10 meV per atom above the crystal.", "No moments survive from a start with parallel spins."]}, "run_times": {"relaxation_and_ground_state": ["The learned potential PET-MAD, first guess at the structure, which DFT may not use (4 atoms): 9 s on 4 vCPUs (AMD EPYC).", "r²SCAN single point, 3 runs (4 atoms): from 5 s (294 k-points, light settings) to 8 s (100 k-points, spin-polarised) on 4 vCPUs (Intel Xeon), summing to 20 s.", "r²SCAN relaxation (4 atoms, 384 k-points, 7 steps): 15 s on 4 vCPUs (Intel Xeon).", "r²SCAN relaxation (4 atoms, 2,028 k-points, 6 steps): 28 s on 16 vCPUs (Intel Xeon).", "r²SCAN single point with band energies (4 atoms, 432 k-points, bands at 205 k-points): 12 s on 4 vCPUs (Intel Xeon).", "Together these used 11 vCPU-minutes."]}}